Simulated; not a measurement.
{"formula": "Rh2Be7", "space_group": "Cmcm", "property": "electric field gradients and quadrupole couplings", "method": {"name": "r²SCAN", "program": "dft", "known_error": "In our tests on 74 crystals, 83 quadrupole couplings of various elements lay typically 10% from the measured ones, and within 25% four times in five, though small ones can be far off."}, "notes": ["The gradients are for atoms at rest. Vzz is the tensor's principal value of largest size. A coupling is the size of eQVzz/h, for the isotope's tabulated quadrupole moment Q (Stone, IAEA, INDC(NDS)-0833, 2021). A site's number counts its element's sites in the structure's order."], "caution": "Some of these results are doubtful; see the notes after them.", "structure": {"cell": {"a": 7.181, "b": 4.199, "c": 10.599}, "sites": [["Rh", "8f", 0, 0.1719, 0.1176], ["Be", "4c", 0, 0.6774, 0.25], ["Be", "8g", 0.2445, 0.4181, 0.25], ["Be", "16h", 0.1589, 0.3208, 0.5766]], "relaxed_in": "r²SCAN", "starting_structure": "a guess, made by putting other elements into another crystal's structure, and relaxing or resizing it with learned potentials"}, "values": {"sites": {"Rh": {"Vzz_1e21_V_per_m2": 3.15, "asymmetry": 0.38}, "Be1": {"Vzz_1e21_V_per_m2": -0.15, "asymmetry": 0.19, "Vzz_axis": "along a", "isotope": "9Be", "quadrupole_coupling_size_MHz": 0.191, "highest_NQR_line_MHz": 0.096}, "Be2": {"Vzz_1e21_V_per_m2": -0.19, "asymmetry": 0.97, "isotope": "9Be", "quadrupole_coupling_size_MHz": 0.246, "highest_NQR_line_MHz": 0.141}, "Be3": {"Vzz_1e21_V_per_m2": -0.1, "asymmetry": 0.58, "Vzz_axis": "at 74° to its shortest bond (to Be)", "isotope": "9Be", "quadrupole_coupling_size_MHz": 0.124, "highest_NQR_line_MHz": 0.065}}}, "ground_state": {"method": "r²SCAN", "program": "dft", "energy_above_hull_meV_per_atom": 0, "magnetic_order": "none"}, "notes_on_the_results": {"notes": ["At Rh, a coarser mesh of k-points may change the gradient by up to a quarter, or by 0.04 × 10²¹ V/m² where it is small.", "Where the asymmetry is near 1, Vzz's sign and axis say little."]}, "run_times": {"this_property": ["r²SCAN single point with electric field gradients, 2 runs (18 atoms): 9 s (576 k-points) and 19 s (1,280 k-points) on 16 vCPUs (Intel Xeon)."]}}